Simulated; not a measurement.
{"formula": "SrYCuTe3", "space_group": "Cmcm", "property": "infrared spectrum", "method": {"name": "r²SCAN+rVV10, from the harmonic vibrations at Γ and the Born charges, with the response to a field in r²SCAN", "program": "dft", "known_error": "In our tests of r²SCAN on 200 measured infrared and Raman lines of 41 crystals, half of the frequencies were within 1.6% and nine in ten within 7%, soft ones worst, but no intensity was compared with a measurement."}, "notes": ["By symmetry, the optical modes are 5Ag + 4B1g + B2g + 5B3g, seen in Raman spectra alone; 6B1u + 6B2u + 4B3u, seen in infrared spectra alone; and 2Au, seen in neither.", "Only a few kinds of bond are examined in naming a mode's motion, so it may also stretch others.", "The lines are at their harmonic, transverse frequencies. Stability away from Γ wasn't calculated. Intensities are areas, averaged over directions and for a mole of the formula as it's written. A relative one has the largest as 100, and is null where symmetry forbids the line. Brackets give the direction of the field that is absorbed. Only the main shares of the kinetic energy are given.", "The values leave out spin–orbit coupling.", "The remaining notes are on the crystal's structure and ground state.", "r²SCAN+rVV10 puts Cu's and Ag's filled d levels too high, so such a compound's gap is typically 0.6 to 1.1 eV too narrow, and can close.", "With spin–orbit coupling a gap in r²SCAN+rVV10 is usually too narrow, so it needn't be nearer the real one than the gap without."], "structure": {"cell": {"a": 4.326, "b": 14.418, "c": 11.304}, "sites": [["Sr", "4c", 0, 0.2458, 0.25], ["Y", "4a", 0, 0, 0], ["Cu", "4c", 0, 0.5297, 0.25], ["Te", "4c", 0, 0.9214, 0.25], ["Te", "8f", 0, 0.3587, 0.5659]], "relaxed_in": "r²SCAN+rVV10", "starting_structure": "a calculated one, made by putting other elements into a structure from the Materials Project or the Crystallography Open Database and relaxing it with the learned potential PET-OMat"}, "values": {"infrared_active_lines": 16, "strongest_line_cm-1": 137, "its_intensity_km_per_mol": 439, "total_intensity_km_per_mol": 1205, "highest_polar_longitudinal_frequency_cm-1": 195, "lines": [{"frequency_cm-1": 35, "symmetry": "B1u (∥ c)", "relative_intensity": 2, "raman_active": false, "kinetic_energy": "Te 52%, Sr 25%, Y 21%"}, {"frequency_cm-1": 48, "symmetry": "B1g", "relative_intensity": null, "raman_active": true, "kinetic_energy": "Te 48%, Cu 40%"}, {"frequency_cm-1": 50, "symmetry": "Au", "relative_intensity": null, "raman_active": false, "kinetic_energy": "Te 65%, Y 35%"}, {"frequency_cm-1": 54, "symmetry": "B3g", "relative_intensity": null, "raman_active": true, "kinetic_energy": "Te 57%, Sr 26%, Cu 17%"}, {"frequency_cm-1": 55, "symmetry": "B3u (∥ a)", "relative_intensity": 0, "raman_active": false, "kinetic_energy": "Te 44%, Cu 42%"}, {"frequency_cm-1": 59, "symmetry": "Ag", "relative_intensity": null, "raman_active": true, "kinetic_energy": "Te 57%, Cu 27%, Sr 16%"}, {"frequency_cm-1": 61, "symmetry": "B1u (∥ c)", "relative_intensity": 4, "raman_active": false, "kinetic_energy": "Te 54%, Cu 23%, Y 23%"}, {"frequency_cm-1": 75, "symmetry": "B2u (∥ b)", "relative_intensity": 7, "raman_active": false, "kinetic_energy": "Te 57%, Cu 22%"}, {"frequency_cm-1": 78, "symmetry": "B3g", "relative_intensity": null, "raman_active": true, "kinetic_energy": "Sr 42%, Cu 32%, Te 26%"}, {"frequency_cm-1": 82, "symmetry": "B1g", "relative_intensity": null, "raman_active": true, "kinetic_energy": "Te 43%, Sr 40%, Cu 18%"}, {"frequency_cm-1": 85, "symmetry": "Ag", "relative_intensity": null, "raman_active": true, "kinetic_energy": "Sr 58%, Te 33%"}, {"frequency_cm-1": 97, "symmetry": "B1u (∥ c)", "relative_intensity": 18, "raman_active": false, "kinetic_energy": "Sr 60%, Te 28%"}, {"frequency_cm-1": 98, "symmetry": "B2u (∥ b)", "relative_intensity": 16, "raman_active": false, "kinetic_energy": "Te 52%, Sr 40%"}, {"frequency_cm-1": 101, "symmetry": "B2g", "relative_intensity": null, "raman_active": true, "kinetic_energy": "Te 100%"}, {"frequency_cm-1": 102, "symmetry": "B3u (∥ a)", "relative_intensity": 0, "raman_active": false, "kinetic_energy": "Sr 72%, Y 17%"}, {"frequency_cm-1": 117, "symmetry": "B1g", "relative_intensity": null, "raman_active": true, "kinetic_energy": "Te 58%, Sr 30%"}, {"frequency_cm-1": 120, "symmetry": "B3g", "relative_intensity": null, "raman_active": true, "kinetic_energy": "Te 83%, Sr 16%"}, {"frequency_cm-1": 123, "symmetry": "B2u (∥ b)", "relative_intensity": 16, "raman_active": false, "kinetic_energy": "Te 40%, Sr 22%, Cu 21%"}, {"frequency_cm-1": 127, "symmetry": "B3u (∥ a)", "relative_intensity": 0, "raman_active": false, "kinetic_energy": "Te 58%, Cu 32%", "motion": "stretches Cu–Te"}, {"frequency_cm-1": 129, "symmetry": "Ag", "relative_intensity": null, "raman_active": true, "kinetic_energy": "Te 90%"}, {"frequency_cm-1": 129, "symmetry": "B1g", "relative_intensity": null, "raman_active": true, "kinetic_energy": "Te 52%, Cu 30%, Sr 19%", "motion": "stretches Cu–Te"}, {"frequency_cm-1": 131, "symmetry": "Au", "relative_intensity": null, "raman_active": false, "kinetic_energy": "Y 65%, Te 35%"}, {"frequency_cm-1": 132, "symmetry": "Ag", "relative_intensity": null, "raman_active": true, "kinetic_energy": "Te 78%, Sr 17%"}, {"frequency_cm-1": 134, "symmetry": "B1u (∥ c)", "relative_intensity": 26, "raman_active": false, "kinetic_energy": "Cu 57%, Te 33%", "motion": "stretches Cu–Te"}, {"frequency_cm-1": 134, "symmetry": "B2u (∥ b)", "relative_intensity": 5, "raman_active": false, "kinetic_energy": "Te 48%, Cu 29%", "motion": "stretches Cu–Te"}, {"frequency_cm-1": 137, "symmetry": "B3u (∥ a)", "relative_intensity": 100, "raman_active": false, "kinetic_energy": "Y 46%, Te 36%"}, {"frequency_cm-1": 140, "symmetry": "B3g", "relative_intensity": null, "raman_active": true, "kinetic_energy": "Te 89%"}, {"frequency_cm-1": 144, "symmetry": "Ag", "relative_intensity": null, "raman_active": true, "kinetic_energy": "Cu 58%, Te 42%", "motion": "stretches Cu–Te"}, {"frequency_cm-1": 145, "symmetry": "B3g", "relative_intensity": null, "raman_active": true, "kinetic_energy": "Cu 51%, Te 44%", "motion": "stretches Cu–Te"}, {"frequency_cm-1": 161, "symmetry": "B1u (∥ c)", "relative_intensity": 53, "raman_active": false, "kinetic_energy": "Y 53%, Te 45%"}, {"frequency_cm-1": 171, "symmetry": "B1u (∥ c)", "relative_intensity": 0, "raman_active": false, "kinetic_energy": "Y 70%, Te 26%"}, {"frequency_cm-1": 173, "symmetry": "B2u (∥ b)", "relative_intensity": 4, "raman_active": false, "kinetic_energy": "Y 65%, Te 18%, Cu 16%"}, {"frequency_cm-1": 181, "symmetry": "B2u (∥ b)", "relative_intensity": 20, "raman_active": false, "kinetic_energy": "Y 73%, Te 24%"}]}, "ground_state": {"method": "r²SCAN+rVV10", "program": "dft", "energy_above_hull_meV_per_atom": 0, "magnetic_order": "none"}, "notes_on_the_results": {"notes": ["The Born charges, as means over directions and each element's atoms, are 2.90 for Sr, 3.77 for Y, 0.50 for Cu and −2.39 for Te. A line's dipole needn't follow from the mean Born charges, since their principal values run from 2.33 to 4.56 for Y and from −3.16 to −1.82 for Te."]}, "run_times": {"this_property": ["r²SCAN+rVV10 finite-difference Γ-point phonons with their ground state (12 atoms, 80 k-points): 96 s on 16 vCPUs (AMD EPYC).", "r²SCAN DFPT permittivity and Born charges with their ground state (12 atoms, 80 k-points, 240-point k-mesh for the density and further k-points of its own for the field's response): 2.4 min on 16 vCPUs (AMD EPYC).", "Together these used 63 vCPU-minutes."]}}